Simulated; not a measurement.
{"formula": "KTlSr2Cl6", "space_group": "R3", "property": "Bader charges", "method": {"name": "r²SCAN+rVV10, with Bader's analysis of the density", "program": "our DFT code", "known_error": "In our tests on over 100 crystals, our DFT code's and VASP's mean charges of an element differed by 0.01 e in the median, and by about 0.3 e at most, in perchlorates, where our DFT code's match a calculation with all the electrons."}, "notes": ["A Bader charge is not an oxidation state: in a salt it's usually smaller, and in an alloy it also counts how the atoms share the space.", "Our own script averages the atoms' charges, and gives any maximum of the density on a bond between two like atoms of a non-metal or metalloid to those atoms.", "The values leave out spin–orbit coupling.", "The remaining notes are on the crystal's structure and ground state.", "Without spin–orbit coupling, the gap in r²SCAN+rVV10 of a halide of Tl or Pb is typically about 10% too narrow.", "With spin–orbit coupling a gap in r²SCAN+rVV10 is usually too narrow, so it needn't be nearer the real one than the gap without."], "values": {"mean_charges_e": {"K": 0.87, "Tl": 0.76, "Sr": 1.63, "Cl": -0.81}, "mean_basin_volumes_Å3": {"K": 21.9, "Tl": 34.5, "Sr": 18.8, "Cl": 37.4}}, "structure": {"cell": {"a": 7.703, "c": 19.066}, "sites": [["K", "3a", 0, 0, 0], ["Tl", "3a", 0, 0, 0.4962], ["Sr", "3a", 0, 0, 0.2183], ["Sr", "3a", 0, 0, 0.7162], ["Cl", "9b", 0.0639, 0.3567, 0.2874], ["Cl", "9b", 0.0754, 0.7207, 0.7886]], "relaxed_in": "r²SCAN+rVV10", "starting_structure": "a calculated one from the Alexandria database"}, "ground_state": {"method": "r²SCAN+rVV10", "program": "our DFT code", "energy_above_hull_meV_per_atom": 63, "magnetic_order": "none"}, "notes_on_the_results": {"notes": ["The basins leave out 3% of the cell, where the density is under 0.001 electrons per bohr³."]}, "run_times": {"this_property": ["Our DFT code, r²SCAN+rVV10 single point with Bader charges (10 atoms, 5×5×5 k-mesh): 61 s on 4 vCPUs (Intel Xeon)."]}}